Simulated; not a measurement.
{"series": "Scattering at NiSi(010), with adsorbed oxygen", "what_changes": "its amount", "about": "These values are gathered from the members' own records, and the series may have further members that aren't given here. A pair of members is compared in the methods that have both. The methods disagree on it if two put it in opposite orders, each by more than any stated margin, and it's otherwise too close to tell if one is within that margin. Signs are counted likewise. A percentage is null where the mean size is within the margin. Agreement between methods doesn't show that they're right.", "quantities": [{"quantity": "drift_lost", "methods_and_checks": ["Plane-wave PAW DFT in the DFT code gave the probabilities with which the face reflects each Bloch state at the Fermi level of a half-infinite crystal into each other one. Boltzmann's equation then gave what that costs a current along the face, with the crystal's own band velocities and one mean free path for all states. Nothing is fitted. Structures were relaxed in r²SCAN (with rVV10 under a sheet), in cells about 1 nm wide, but for steps and ordered layers. A learned potential first relaxed any defects and roughness, and annealed or melted any cover that was laid at random, which may have ordered. All methods share those structures. Faces and their endings were chosen by their geometry, and not by their energies. drift_lost is 0 for a face that keeps every electron's velocity along it, and 1 for a diffuse one, and it passes 1 where electrons are turned back. One minus it is the specularity that gives a thick film the same resistivity under Fuchs' boundary condition on this crystal's own Fermi surface. That isn't the one that the free-electron formula would fit, nor the share that keeps its wavevector. The added resistivity times the thickness is for one such face on a film that is much thicker than the mean free path, and doesn't depend on that path. Both are means over the current's directions in the face, unless one is named. A point defect's cross-section is the rise in drift_lost over the flat bare face's, times the area for each defect. The atoms are frozen. Left out are roughness on scales beyond the cell, any conduction by surface states or by a covering layer itself, collisions while an electron lingers at the face, and a thin film's own quantised bands. This method missed its lab check. The main method differed from 14 measured rises in resistivity of thin single-crystal films, of 6 elemental metals, by a factor of 1.8 on average (all too low), with a guessed roughness or cover and the other face diffuse. In the one magnet it was over fourfold too low. It differed from 12 measured effects of covering or roughening a face by a factor of 2.0 on average, and on differences between one metal's covers did hardly better than predicting none. Nearly all of those measurements are from one laboratory. No compound has a firm check. Earlier calculations of scattering at faces missed too. For adsorbates in eight small cells, a cutoff of 570 eV, a thicker slab and a denser self-consistent mesh each moved drift_lost by at most 1.5%, four times the summed k-points by at most 3% (but one bare face's by 7%), and a deeper and finer relaxation by at most 6%. Cells 1.5 times as wide moved it by at most 3% for four rough faces and by +13% for an oxidised one, and raised four lone adsorbates' cross-sections by 0 to 23%. A smearing of 0.2 eV can itself change a face's reflections. Quantum wave packets, in tight-binding models fitted to DFT, were run on wide unrelaxed films 4 to 10 nm thick, with a lifetime of 15 fs. Their rise over the bulk's resistivity was the following multiple of this model's for the same finite film: 1.07 to 1.4 for rough Cu(111) and Cu(100), 1.4 to 1.6 for rough Rh(111), 1.6 to 2.4 for rough Mo(100), 0.8 to 0.9 for flat Cu(111), 1.2 to 1.3 for flat Rh(111), and 1.6 to 1.9 for flat Mo(100). On flat Cu(100) they gave a rise of 2 to 4%, where this model gives under 0.5%."], "members": [{"member": "flat and bare", "note": "Its own record has a doubt.", "r²SCAN": 0.393, "PBEsol": 0.394, "LAK": 0.4}, {"member": "one adsorbed O in the cell", "note": "It has one in each 114 Å².", "r²SCAN": 0.716, "PBEsol": 0.705, "LAK": 0.717}, {"member": "about 4 O atoms on each nm², laid at random and annealed", "note": "Its two samples' drift_lost differs by 0.10.", "r²SCAN": 0.874, "PBEsol": 0.87, "LAK": 0.87}, {"member": "about 8 O atoms on each nm², laid at random and annealed", "r²SCAN": 0.803, "PBEsol": 0.803, "LAK": 0.801}, {"member": "about 16 O atoms on each nm², laid at random and annealed"}]}]}